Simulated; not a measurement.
{"conductor": "Nb (bcc)", "space_group": "Im-3m (229)", "shape": "a free-standing wire along [111]", "atoms_in_the_bare_cut's_repeat": "Nb7", "nominal_diameter_nm_at_r²SCAN's_lattice": 0.75, "series": ["The wires of Nb (bcc) along [111]", "Conductors' bare wires of about 0.8 nm in diameter"], "about": "The ballistic conductance counts the channels that are open along the current, with the atoms at rest. It's the most that this perfect periodic structure could pass, with ideal contacts, and isn't a resistivity: a real line conducts far less once it's longer than a mean free path, and roughness can scatter its surface's states most.", "method": "Plane-wave PAW DFT in VASP, in r²SCAN, PBEsol and RPBE, at 450 eV, with the datasets Nb_pv, about 11 Å of vacuum and no dipole correction. The structure is r²SCAN's, and in PBEsol and RPBE it's scaled evenly to that method's own bulk volume, without being relaxed again. The self-consistent run, which gives the work function, has a Gaussian smearing of 0.06 eV, and k-points that span 60 Å or more. In its fixed potential we took the bands and their slopes at 85 k-points in r²SCAN, on a mesh that is 4 times as fine near the Fermi level. Our own script then continued each level linearly across its cell of that mesh, found the chemical potential at 300 K, and averaged the number of open channels over the electrons' energies. The bulk's values are calculated likewise, along the same direction. The nominal diameter and cross-section are those of a cylinder that holds the conductor's atoms at the bulk's mean volume for an atom. The excess energy is at 0 K, over as much of the bulk crystal as its atoms make. 1 fΩ m² is 10⁻¹⁵ Ω m², and one quantum is 77.5 µS.", "structure_found_by": "Of the round cuts of about this diameter through the crystal, we took the one that breaks the fewest bonds for its girth, by a count of bonds and not by DFT. It keeps r²SCAN's bulk lattice along its axis, in the shortest repeat. PBEsol relaxed all its atoms, both as cut and from a shaken start with no symmetry. The shaken one ended no lower, to within 4 meV, so r²SCAN then relaxed the other. Longer repeats and other packings weren't searched, so it needn't be the lowest form, and a real wire might reconstruct or break up. r²SCAN's relaxation has 0.1 eV of smearing, and k-points that span 40 Å or more. With those it also tried a start with parallel moments and one with mixed signs. The cell is 0.156 eV lower with moments, so it was relaxed again with them, and the other methods start from those. Each method's final run also started from larger moments, whose state is taken, with no further relaxation, if it's over 3 meV lower. r²SCAN was also searched again with its final run's settings, from parallel and mixed moments, and the lowest settled state is taken if it's over 3 meV lower, in that method alone and with no further relaxation. Another magnetic order may be lower still.", "tests": "Our sums gave free electrons' exact conductance within 1% in one, two and three dimensions, but they can miscount at a node or a small gap, usually upwards, unless the mesh there is very fine. Several metals' bulk conductances are within about 1% of those that a second code, our DFT code, gave by another method, and CoSi's and CuAl2's within 3%. A finer mesh moved most tested bulks' by at most about 1%. In six wires, of Cu, Ru, Mo, NiAl, CoSi and NbAs, a cutoff of 600 eV, 5 Å more vacuum or denser k-points in the self-consistent run moved r²SCAN's conductance by at most 1.3%, its excess energy by 0.2% and its work function by 0.09 eV (2%). Two other settings matter more. ", "lab_check": "The conductance hasn't been checked against measurements. The work functions missed our check, on 24 clean faces of ten elements, in films of 1.5 nm or more, against Derry, Kern and Worth's recommended values (as arXiv:1902.07811 quotes them). On average r²SCAN's were 0.28 eV (5.9%) off, PBEsol's 0.20 eV (4.2%) and RPBE's 0.41 eV (8.7%), mostly too low, where our mark was 5%. Their changes between faces were 38 to 43% off, against a mark of 35%, though about 89% had the right sign.", "doubts": ["Some of these results are doubtful; see the notes after them."], "results": {"r²SCAN": {"ballistic_conductance_along": {"[111]": {"in_quanta_of_2e2_over_h": 6.94, "per_area_of_the_cross_section_per_fOhm_m2": 1.21, "the_bulk's_per_fOhm_m2": 1.85, "over_the_bulk's": 0.653, "quanta_with_the_chemical_potential_shifted_by_eV": {"-0.2": 8.38, "-0.1": 8.33, "+0.1": 6.76, "+0.2": 9.0}, "percent_in_the_up_spin": 62, "conductivity_over_the_bulk's_if_all_states_had_one_lifetime": 0.676}}, "density_of_states_at_the_chemical_potential_per_eV_and_atom_of_the_conductor": 0.865, "the_bulk's_density_of_states": 1.43, "work_function_eV": 3.75, "excess_energy_eV_per_atom": 1.45, "excess_energy_per_nominal_surface_J_m2": 2.39, "moments_in_the_atoms'_spheres_muB": {"least": -0.05, "most": 0.32, "sum": 1.87}}, "PBEsol": {"lengths_scaled_by": 0.9894, "ballistic_conductance_along": {"[111]": {"in_quanta_of_2e2_over_h": 9.01, "per_area_of_the_cross_section_per_fOhm_m2": 1.6, "the_bulk's_per_fOhm_m2": 1.92, "over_the_bulk's": 0.835, "quanta_with_the_chemical_potential_shifted_by_eV": {"-0.2": 8.43, "-0.1": 8.9, "+0.1": 9.08, "+0.2": 9.65}, "percent_in_the_up_spin": 50, "conductivity_over_the_bulk's_if_all_states_had_one_lifetime": 0.741}}, "density_of_states_at_the_chemical_potential_per_eV_and_atom_of_the_conductor": 1.33, "the_bulk's_density_of_states": 1.44, "work_function_eV": 3.79, "excess_energy_eV_per_atom": 1.508, "excess_energy_per_nominal_surface_J_m2": 2.54, "moments_in_the_atoms'_spheres_muB": {"least": -0.03, "most": 0.14, "sum": 0.81}}, "RPBE": {"lengths_scaled_by": 1.0061, "ballistic_conductance_along": {"[111]": {"in_quanta_of_2e2_over_h": 8.92, "per_area_of_the_cross_section_per_fOhm_m2": 1.53, "the_bulk's_per_fOhm_m2": 1.84, "over_the_bulk's": 0.835, "quanta_with_the_chemical_potential_shifted_by_eV": {"-0.2": 8.42, "-0.1": 8.97, "+0.1": 9.0, "+0.2": 9.84}, "percent_in_the_up_spin": 50, "conductivity_over_the_bulk's_if_all_states_had_one_lifetime": 0.771}}, "density_of_states_at_the_chemical_potential_per_eV_and_atom_of_the_conductor": 1.14, "the_bulk's_density_of_states": 1.55, "work_function_eV": 3.59, "excess_energy_eV_per_atom": 1.288, "excess_energy_per_nominal_surface_J_m2": 2.1, "moments_in_the_atoms'_spheres_muB": {"least": -0.07, "most": 0.24, "sum": 1.37}}, "PBEsol+SOC": {"no_result": "It's magnetic in PBEsol, and we added spin–orbit coupling only where there are no moments."}}, "agreement_on_the_conductance_per_area": {"[111]": {"range_across_methods_as_percent_of_their_mean": 27, "it_is": "below the bulk's in every method"}}, "inside_the_wire": {"about": "In r²SCAN. The shares of the conductance along [111] weigh each state by its projections on the atoms' spheres, which favour d orbitals.", "a_bond_joins_atoms_of_the_ideal_cut_within_A": 3.45, "percent_of_the_bulk's_bonds_lost": 37, "mean_change_in_a_bond's_length_percent": -3.7, "widest_distance_across_between_nuclei_A": 5.1, "percent_of_atoms_that_lost_a_bond": 86, "percent_of_the_conductance_on_those": 96}, "structure_in_r²SCAN": {"repeat_A": [[2.8751, 0.0, 0.0]], "currents'_directions": {"[111]": [1.0, 0.0, 0.0]}, "atoms_A": [["Nb", 0.0, 4.1, 7.101], ["Nb", 1.884, 5.371, 9.304], ["Nb", 0.991, 6.643, 7.101], ["Nb", 0.991, 2.829, 9.303], ["Nb", 1.885, 1.557, 7.101], ["Nb", 0.991, 2.829, 4.899], ["Nb", 1.885, 5.371, 4.899]], "their_moments_muB": [-0.05, 0.32, 0.32, 0.32, 0.32, 0.32, 0.32]}, "notes_on_the_results": {"doubts": ["It has moments in r²SCAN, unlike the bulk in these runs. r²SCAN tends to overestimate a metal's moments, so they may be too large or spurious."]}, "run_times": ["r²SCAN relaxation of a bulk crystal, in VASP, 2 runs (1 atoms): 17 to 34 s each on 16 vCPUs (AMD EPYC).", "r²SCAN bands of a bulk crystal, in VASP (1 atoms): 292 s on 16 vCPUs (Intel Xeon).", "PBEsol relaxation of a bulk crystal, in VASP, 2 runs (1 atoms): 4 to 11 s each on 16 vCPUs (AMD EPYC).", "PBEsol bands of a bulk crystal, in VASP (1 atoms): 96 s on 16 vCPUs (AMD EPYC).", "RPBE relaxation of a bulk crystal, in VASP, 2 runs (1 atoms): 6 to 15 s each on 16 vCPUs (AMD EPYC, Intel Xeon).", "RPBE bands of a bulk crystal, in VASP (1 atoms): 129 s on 16 vCPUs (AMD EPYC).", "PBEsol bands with spin–orbit coupling of a bulk crystal, in VASP (1 atoms): 426 s on 16 vCPUs (AMD EPYC).", "PBEsol relaxation of a wire, in VASP, 2 runs (7 atoms): 79 to 98 s each on 16 vCPUs (AMD EPYC, Intel Xeon).", "r²SCAN relaxation of a wire, in VASP, 2 runs (7 atoms): 184 to 468 s each on 16 vCPUs (AMD EPYC).", "r²SCAN single point of a wire, in VASP, 5 runs (7 atoms): 204 to 1,608 s each on 16 vCPUs (AMD EPYC, Intel Xeon).", "r²SCAN bands of a wire, in VASP (7 atoms): 1,404 s on 16 vCPUs (AMD EPYC).", "r²SCAN single point of a bulk crystal, in VASP (1 atoms): 39 s on 16 vCPUs (AMD EPYC).", "PBEsol bands of a wire, in VASP (7 atoms): 564 s on 16 vCPUs (AMD EPYC).", "PBEsol single point of a wire, in VASP (7 atoms): 87 s on 16 vCPUs (AMD EPYC).", "PBEsol single point of a bulk crystal, in VASP (1 atoms): 15 s on 16 vCPUs (AMD EPYC).", "RPBE bands of a wire, in VASP (7 atoms): 700 s on 16 vCPUs (AMD EPYC).", "RPBE single point of a wire, in VASP (7 atoms): 69 s on 16 vCPUs (Intel Xeon).", "RPBE single point of a bulk crystal, in VASP (1 atoms): 20 s on 16 vCPUs (AMD EPYC)."]}